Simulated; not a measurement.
{"subject": "Diffusion of one Cu adatom at an A step (with a square microfacet) of Hf(0001)", "series": ["Adatoms at an A step (with a square microfacet) of Hf(0001), in which the adatom changes", "Cu adatoms at an A step (with a square microfacet) of metals' close-packed faces, in which the substrate's metal changes"], "substrate": "The cell has Hf₁₀₈ and one adatom, in 9.48 × 22.45 Å at 90°, and is 25.9 Å high. It was cut from the hcp crystal (a = 3.160 Å in PBEsol, and r²SCAN+rVV10's c/a of 1.577), with close-packed rows along x, and its lowest 54 atoms are held. The slab is the vicinal (1 0 -1 8) face, whose straight steps have no kinks and lie only four or five rows apart. The clean slab was relaxed in each semilocal method, also from one random shake, which found nothing lower by over 0.02 eV. No other reconstruction was tried, whatever the real face does.", "method": {"PBEsol": "Plane-wave PAW in the DFT code, with a cutoff of 420 eV (the middle of a smooth one), 4 × 2 k-points shifted off Γ, Gaussian smearing of 0.15 eV extrapolated to zero, and a dipole correction. Sites and saddles were run without spin, unless a test of each found a lower magnetic state. Each site and saddle is converged to 0.03 eV/Å on DFT's own forces, and each saddle's DFT curvature along its path is negative or nearly zero, unless a doubt says otherwise. Forces had an SCF tolerance of 1e-6 eV an atom, which is looser than the default. Each energy had the default, and the program's search for lower electronic states. In a magnetic slab that search keeps the order of the slab's moments.", "r²SCAN+rVV10": "Converged in the same way at its own lattice constant (+0.8%), with a cutoff of 450 eV. Its points began at PBEsol's, and it had no search of its own for other sites or paths.", "RPBE": "Converged in the same way at its own lattice constant (+2.3%), with a cutoff of 420 eV. Its points began at PBEsol's, and it had no search of its own for other sites or paths.", "search": "The learned potential PET-MAD-S v1.6.0 and then PET-OMAD-S v1.0.0, corrected to this case's 35 PBEsol points, proposed the structures. From 21 unlike places it found 8 sites and traced 6 paths between sites, and 3 exchanges with one surface atom, of which DFT followed the lowest if it came within about 0.6 eV of the hops. Every energy here is DFT's, but which sites a saddle joins, and the stability of each point in other directions, rest on that corrected potential.", "left_out": "The energies have no zero-point or thermal part, and no spin–orbit coupling. The cell is neutral, and the surface has no defects but those named."}, "known_errors": ["Against 5 measured barriers along steps, r²SCAN+rVV10's median error is 35% (0.27 eV), and against 10 measured Ehrlich–Schwoebel barriers it is 0.15 eV (120% of their mean size), with 0.68 eV the worst. PBEsol's are 39% and 136%, and RPBE's 30% and 98%. Always guessing the median measured value would err by 18% and 0.05 eV (44%), so both miss our marks. It was noticed afterwards that one measured descent probably counts from a trap at the step's brink. Counted so, r²SCAN+rVV10's median error falls to 0.10 eV (85%), which still misses. Real steps have kinks, at which descent can be easier. On flat faces, mostly of metals, r²SCAN+rVV10's barriers have a median error of 26% against 87 measurements, which misses our mark of 20%.", "Against 26 measured adsorption energies of metal atoms, nearly all on metals, r²SCAN+rVV10's median error is 26% (0.53 eV; always guessing the measured median gives 15%), and it binds too strongly in 21. That misses our mark of 10%.", "A harder search from other starts, begun on another potential, was made for 7 random cases of this sort (1 slower one had not ended, and may do worse). It changed none of 27 barriers by over 0.03 eV, and 1 more had a value in only one of the searches. Rearranged structures are only met by chance, and it met one over 0.1 eV below the usual search's lowest in none of those cases.", "In 4 random cases at steps, one more layer with a finer k-mesh and more vacuum changed barriers by a mean of 0.02 eV (4% of their mean size) and at most 0.05 eV, and adsorption energies by a mean of 0.01 eV (1% or less of their mean size) and at most 0.01 eV. It changed one case's Ehrlich–Schwoebel barriers by more, from +0.09 to -0.06 eV by a hop, and from -0.07 to -0.16 by exchange. Wider terraces weren't tried. "], "meanings": "An adsorption energy is from the clean slab and the free atom, and is negative where the atom binds. The terrace's hop runs along the step, between the first and second rows behind the edge's own. A barrier for descending counts from the lowest site at the brink, or from the terrace's if the brink has none. An Ehrlich–Schwoebel barrier is the descent's saddle less that of the terrace's hop. In an exchange the adatom takes the place of an atom of the edge, and pushes it out to the step's foot. Exchange on the terrace and along the foot isn't covered, though on some (100) faces it is the terrace's easier move.", "doubts": ["Some of these results are doubtful; see the notes after them."], "energies_eV": {"barrier for hopping on the terrace": {"PBEsol": 0.154, "r²SCAN+rVV10": 0.135, "RPBE": 0.152}, "barrier for hopping along the step's foot": {"PBEsol": 0.44, "r²SCAN+rVV10": 0.452, "RPBE": 0.371}, "barrier for descending by a hop": {"PBEsol": 0.717, "r²SCAN+rVV10": 0.721, "RPBE": 0.565}, "Ehrlich–Schwoebel barrier, by a hop": {"PBEsol": 0.675, "r²SCAN+rVV10": 0.639, "RPBE": 0.513}, "barrier for descending by exchange": {"PBEsol": 0.778, "r²SCAN+rVV10": 0.899, "RPBE": 0.964}, "Ehrlich–Schwoebel barrier, by exchange": {"PBEsol": 0.736, "r²SCAN+rVV10": 0.816, "RPBE": 0.911}, "energy at the step's foot, from the terrace": {"PBEsol": -0.502, "r²SCAN+rVV10": -0.593, "RPBE": -0.363}, "adsorption energy at the step's foot": {"PBEsol": -4.452, "r²SCAN+rVV10": -4.549, "RPBE": -3.604}}, "agreement_between_methods": ["The barrier for hopping along the step's foot spans 0.081 eV among these 3 methods, or 19% of their mean size.", "The adsorption energy at the step's foot spans 0.945 eV among these 3 methods, or 22% of their mean size.", "Of descent by a hop and descent by exchange, descent by a hop is lower in PBEsol, r²SCAN+rVV10 and RPBE.", "They agree on the sign of each energy that more than one of them gives."], "rates_per_second": {"about": "At 25, 100, 250 and 400 °C, for crossing one copy of that saddle from the site that its barrier counts from, by transition-state theory with no tunnelling or recrossing. Every method takes PBEsol's prefactors, which treat the adatom alone, on a held slab, as a quantum harmonic oscillator. The prefactors haven't been checked against measurements, and an error of 0.1 eV in a barrier changes a rate 49-fold at 25 °C and 5.6-fold at 400 °C.", "hopping on the terrace": {"prefactor": "2.0e12, 2.0e12, 2.0e12, 2.0e12 (from vibrations of 2.6, 2.7 and 5.0 THz at the site, and 3.5 and 5.0 THz across the saddle)", "note": "The barrier is under 3 kT from 250 °C in r²SCAN+rVV10, and from 400 °C in PBEsol and RPBE. The motion is then no longer by separate hops, and the rate is only a scale.", "PBEsol": "4.9e9, 1.6e10, 6.5e10, 1.4e11", "r²SCAN+rVV10": "1.0e10, 3.0e10, 9.9e10, 1.9e11", "RPBE": "5.3e9, 1.8e10, 6.8e10, 1.4e11", "fastest_over_slowest": "2.1, 1.8, 1.5, 1.4"}, "hopping along the step's foot": {"prefactor": "3.0e12, 2.9e12, 2.9e12, 2.9e12 (from vibrations of 2.8, 3.4 and 4.4 THz at the site, and 2.8 and 5.2 THz across the saddle)", "PBEsol": "1.1e5, 3.4e6, 1.7e8, 1.5e9", "r²SCAN+rVV10": "6.8e4, 2.3e6, 1.3e8, 1.2e9", "RPBE": "1.6e6, 2.9e7, 7.9e8, 4.9e9", "fastest_over_slowest": "23, 12, 6, 4"}, "descending by a hop": {"prefactor": "2.3e12, 2.3e12, 2.3e12, 2.3e12 (from vibrations of 2.6, 2.7 and 5.1 THz at the site, and 3.2 and 4.7 THz across the saddle)", "PBEsol": "1.8e0, 4.8e2, 2.9e5, 9.9e6", "r²SCAN+rVV10": "1.5e0, 4.3e2, 2.6e5, 9.3e6", "RPBE": "6.6e2, 5.4e4, 8.4e6, 1.4e8", "fastest_over_slowest": "4.3e2, 1.3e2, 32, 15"}, "descending by exchange": {"prefactor": "2.0e12, 2.0e12, 2.0e12, 2.0e12 (assumed to be that for hopping on the terrace, so these rates may be tenfold off or more)", "PBEsol": "1.4e-1, 6.2e1, 6.3e4, 3.0e6", "r²SCAN+rVV10": "1.3e-3, 1.4e0, 4.3e3, 3.7e5", "RPBE": "1.0e-4, 1.9e-1, 1.0e3, 1.2e5", "fastest_over_slowest": "1.4e3, 3.3e2, 62, 25"}}, "sites_and_saddles_in_PBEsol": {"terrace site": {"nearest_neighbours_A": "2 Hf at 2.64, 1 Hf at 2.66", "distance_beyond_the_edge's_row_A": -4.42, "height_over_the_edge's_row_A": 1.96, "most_displaced_atom_of_the_slab": "Hf, by 0.03 Å", "adatom's_Hirshfeld_moment_muB": 0.0, "change_in_the_work_function_eV": -0.03, "atoms_around_the_adatom_A": "Cu 0.00 0.00 0.00; Hf -1.59 -0.51 -2.04; Hf 1.59 -0.51 -2.04; Hf 0.00 2.23 -1.45; Hf 0.00 -3.18 -2.54; Hf -3.15 2.24 -1.43; Hf 3.15 2.24 -1.43"}, "saddle on the terrace": {"energy_over_the_terrace_site_eV": 0.154, "nearest_neighbours_A": "1 Hf at 2.55, 1 Hf at 2.57", "distance_beyond_the_edge's_row_A": -3.89, "height_over_the_edge's_row_A": 1.94, "most_displaced_atom_of_the_slab": "Hf, by 0.13 Å", "adatom's_Hirshfeld_moment_muB": 0.0, "change_in_the_work_function_eV": -0.03, "adatom's_rough_share_of_the_motion_along_the_path": 0.98, "atoms_around_the_adatom_A": "Cu 0.00 0.00 0.00; Hf 0.74 -1.04 -2.21; Hf -0.92 1.78 -1.61; Hf 2.18 1.67 -1.48; Hf -2.40 -1.01 -2.05; Hf 0.69 1.28 -4.08"}, "site at the brink": {"energy_over_the_terrace_site_eV": 0.111, "nearest_neighbours_A": "1 Hf at 2.62, 2 Hf at 2.63", "distance_beyond_the_edge's_row_A": -1.76, "height_over_the_edge's_row_A": 1.95, "most_displaced_atom_of_the_slab": "Hf, by 0.04 Å", "adatom's_Hirshfeld_moment_muB": 0.0, "change_in_the_work_function_eV": 0.01, "atoms_around_the_adatom_A": "Cu 0.00 0.00 0.00; Hf 0.00 2.15 -1.49; Hf 1.60 -0.38 -2.05; Hf -1.60 -0.38 -2.05; Hf 0.00 -3.09 -2.58; Hf 3.16 2.14 -1.48; Hf -3.16 2.14 -1.48"}, "saddle of the descent by a hop": {"energy_over_the_terrace_site_eV": 0.829, "nearest_neighbours_A": "2 Hf at 2.60", "distance_beyond_the_edge's_row_A": 1.3, "height_over_the_edge's_row_A": 1.64, "most_displaced_atom_of_the_slab": "Hf, by 0.03 Å", "adatom's_Hirshfeld_moment_muB": 0.0, "change_in_the_work_function_eV": 0.05, "adatom's_rough_share_of_the_motion_along_the_path": 0.93, "atoms_around_the_adatom_A": "Cu 0.00 0.00 0.00; Hf -1.56 -0.89 -1.87; Hf 1.56 -0.89 -1.87; Hf 0.00 -3.42 -2.40; Hf 1.58 1.53 -3.75; Hf -1.58 1.53 -3.75"}, "saddle of the descent by exchange": {"energy_over_the_terrace_site_eV": 0.89, "nearest_neighbours_A": "1 Hf at 2.51, 1 Hf at 2.58, 1 Hf at 2.71, 1 Hf at 2.94", "distance_beyond_the_edge's_row_A": -0.75, "height_over_the_edge's_row_A": 0.9, "most_displaced_atom_of_the_slab": "Hf, by 1.45 Å, with its neighbours 1 Cu at 2.51, 1 Hf at 2.67, 1 Hf at 2.94, 1 Hf at 3.01, 1 Hf at 3.19 Å", "adatom's_Hirshfeld_moment_muB": 0.0, "change_in_the_work_function_eV": 0.03, "adatom's_rough_share_of_the_motion_along_the_path": 0.6, "atoms_around_the_adatom_A": "Cu 0.00 0.00 0.00; Hf -0.95 2.22 -0.69; Hf 1.38 -1.74 -1.31; Hf -1.83 -1.57 -1.23; Hf 2.77 0.82 -0.56; Hf 1.12 0.75 -2.95; Hf -3.57 0.89 -0.63; Hf -1.93 0.74 -3.11"}, "site at the step's foot": {"energy_over_the_terrace_site_eV": -0.502, "nearest_neighbours_A": "1 Hf at 2.62, 1 Hf at 2.63, 1 Hf at 2.82, 1 Hf at 2.83, 1 Hf at 3.01", "distance_beyond_the_edge's_row_A": 2.41, "height_over_the_edge's_row_A": -0.35, "most_displaced_atom_of_the_slab": "Hf, by 0.08 Å", "adatom's_Hirshfeld_moment_muB": 0.0, "change_in_the_work_function_eV": 0.03, "atoms_around_the_adatom_A": "Cu 0.00 0.00 0.00; Hf 1.59 0.01 -2.09; Hf -1.59 0.01 -2.09; Hf 1.56 -2.35 -0.18; Hf -1.56 -2.35 -0.18; Hf 0.00 2.65 -1.44; Hf 0.00 -2.66 -2.67"}, "saddle along the step's foot": {"energy_over_the_terrace_site_eV": -0.062, "nearest_neighbours_A": "1 Hf at 2.48, 1 Hf at 2.70", "distance_beyond_the_edge's_row_A": 3.22, "height_over_the_edge's_row_A": -0.44, "most_displaced_atom_of_the_slab": "Hf, by 0.15 Å", "adatom's_Hirshfeld_moment_muB": 0.0, "change_in_the_work_function_eV": 0.0, "adatom's_rough_share_of_the_motion_along_the_path": 0.94, "atoms_around_the_adatom_A": "Cu 0.00 0.00 0.00; Hf -0.52 -0.83 -2.28; Hf 1.10 1.90 -1.58; Hf -2.01 1.83 -1.50; Hf -0.48 -3.09 -0.32; Hf 2.60 -0.80 -2.08; Hf 2.65 -3.24 -0.27"}}, "clean_surface": {"work_function_eV": {"PBEsol": 4.02, "r²SCAN+rVV10": 4.0, "RPBE": 3.8}, "largest_Hirshfeld_moment_of_an_atom_muB": {"PBEsol": 0.0, "r²SCAN+rVV10": 0.83, "RPBE": 0.3}}, "free_atom": {"moment_muB": {"PBEsol": 1.0, "r²SCAN+rVV10": 1.0, "RPBE": 1.0}}, "notes_on_the_results": {"doubts": ["For the clean slab, the program warned in r²SCAN+rVV10 that a lower magnetic order may exist.", "For the saddle along the step's foot, the program warned in RPBE that it couldn't confirm the electronic state as the lowest.", "The clean slab is magnetic in r²SCAN+rVV10 (up to 0.83 μB on an atom) and RPBE (up to 0.30 μB on an atom), but not in PBEsol. That magnetism may be an error of the functional, which its values then carry."]}, "run_times": ["r²SCAN+rVV10 relaxation of a bulk metal in the DFT code (2 atoms): 16 s on 8 vCPUs (AMD EPYC).", "r²SCAN+rVV10 relaxation of a clean slab (108 atoms): 585 s on one H100.", "PBEsol relaxation of a bulk metal in the DFT code (2 atoms): 10 s on 8 vCPUs (AMD EPYC).", "PBEsol relaxation of a clean slab, 2 runs (108 atoms): 28 to 57 s each on one H100.", "search for sites and paths on the learned potential PET-MAD-S v1.6.0 (109 atoms): 350 s on 8 vCPUs (Intel Xeon).", "PBEsol single points that steer the search in the DFT code, 4 runs (109 atoms): 16 to 46 s each on one H100.", "search for sites and paths on the learned potential PET-OMAD-S v1.0.0, corrected to the DFT points so far, 3 runs (109 atoms): 290 to 382 s each on 8 vCPUs (AMD EPYC, Intel Xeon).", "PBEsol points that settle a minimum, and its search for lower states, in the DFT code, 4 runs (109 atoms): 70 to 81 s each on one H100.", "PBEsol points that settle a saddle, and its search for lower states, in the DFT code, 4 runs (109 atoms): 86 to 105 s each on one H100.", "PBEsol single point of a clean slab, with the search for lower states, in the DFT code (108 atoms): 55 s on one H100.", "PBEsol states of a free atom in the DFT code (1 atoms): 11 s on 8 vCPUs (AMD EPYC).", "PBEsol single points for the adatom's vibrations in the DFT code, 6 runs (109 atoms): 45 to 56 s each on one H100.", "r²SCAN+rVV10 single point of a clean slab, with the search for lower states, in the DFT code (108 atoms): 135 s on one H100.", "r²SCAN+rVV10 states of a free atom in the DFT code (1 atoms): 31 s on 8 vCPUs (AMD EPYC).", "r²SCAN+rVV10 points that settle a minimum, and its search for lower states, in the DFT code, 3 runs (109 atoms): 146 to 194 s each on one H100.", "r²SCAN+rVV10 points that settle a saddle, and its search for lower states, in the DFT code, 4 runs (109 atoms): 180 to 254 s each on one H100.", "RPBE relaxation of a bulk metal in the DFT code (2 atoms): 22 s on 8 vCPUs (AMD EPYC).", "RPBE relaxation of a clean slab, 2 runs (108 atoms): 113 to 248 s each on one H100.", "RPBE single point of a clean slab, with the search for lower states, in the DFT code (108 atoms): 318 s on one H100.", "RPBE states of a free atom in the DFT code (1 atoms): 11 s on 8 vCPUs (AMD EPYC).", "RPBE points that settle a minimum, and its search for lower states, in the DFT code, 3 runs (109 atoms): 218 to 291 s each on one H100.", "RPBE points that settle a saddle, and its search for lower states, in the DFT code, 4 runs (109 atoms): 191 to 346 s each on one H100."]}